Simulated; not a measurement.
{"formula": "CsGeCl3", "space_group": "R3m", "property": "infrared spectrum", "method": {"name": "r²SCAN+rVV10, from the harmonic vibrations at Γ and the Born charges, with the response to a field in r²SCAN", "program": "dft", "known_error": "In our tests of r²SCAN on 200 measured infrared and Raman lines of 41 crystals, half of the frequencies were within 1.6% and nine in ten within 7%, soft ones worst, but no intensity was compared with a measurement."}, "notes": ["By symmetry, the optical modes are 3A1 + 4E, seen in both Raman and infrared spectra; and A2, seen in neither.", "Only a few kinds of bond are examined in naming a mode's motion, so it may also stretch others.", "The lines are at their harmonic, transverse frequencies. Stability away from Γ wasn't calculated. Intensities are areas, averaged over directions and for a mole of the formula as it's written. A relative one has the largest as 100, and is null where symmetry forbids the line. Brackets give the direction of the field that is absorbed. Only the main shares of the kinetic energy are given.", "The remaining notes are on the crystal's structure and ground state.", "The gap of a halide in r²SCAN+rVV10 is typically 25 to 35% too narrow, by our tests."], "structure": {"cell": {"a": 7.573, "c": 9.294}, "sites": [["Cs", "3a", 0, 0, 0], ["Ge", "3a", 0, 0, 0.4859], ["Cl", "9b", 0.1534, 0.8466, 0.3485]], "relaxed_in": "r²SCAN+rVV10", "starting_structure": "a calculated one from the Materials Project"}, "values": {"infrared_active_lines": 7, "strongest_line_cm-1": 187, "its_intensity_km_per_mol": 965, "total_intensity_km_per_mol": 1436, "highest_polar_longitudinal_frequency_cm-1": 293, "lines": [{"frequency_cm-1": 48, "symmetry": "A1 (∥ c)", "relative_intensity": 2, "raman_active": true, "kinetic_energy": "Cs 57%, Cl 24%, Ge 19%"}, {"frequency_cm-1": 49, "symmetry": "E (⊥ c)", "relative_intensity": 5, "raman_active": true, "kinetic_energy": "Cs 57%, Cl 22%, Ge 21%"}, {"frequency_cm-1": 72, "symmetry": "A2", "relative_intensity": null, "raman_active": false, "kinetic_energy": "Cl 100%", "motion": "turns GeCl₃ groups"}, {"frequency_cm-1": 82, "symmetry": "E (⊥ c)", "relative_intensity": 0, "raman_active": true, "kinetic_energy": "Cl 93%", "motion": "turns GeCl₃ groups"}, {"frequency_cm-1": 115, "symmetry": "E (⊥ c)", "relative_intensity": 1, "raman_active": true, "kinetic_energy": "Cl 87%", "motion": "bends GeCl₃ groups"}, {"frequency_cm-1": 138, "symmetry": "A1 (∥ c)", "relative_intensity": 1, "raman_active": true, "kinetic_energy": "Cl 77%, Ge 23%", "motion": "bends GeCl₃ groups"}, {"frequency_cm-1": 187, "symmetry": "E (⊥ c)", "relative_intensity": 100, "raman_active": true, "kinetic_energy": "Cl 64%, Ge 36%", "motion": "stretches Ge–Cl antisymmetrically"}, {"frequency_cm-1": 228, "symmetry": "A1 (∥ c)", "relative_intensity": 39, "raman_active": true, "kinetic_energy": "Cl 65%, Ge 35%", "motion": "stretches Ge–Cl symmetrically"}]}, "measured": ["The measured highest Raman-active phonon that isn't an LO mode is 237 cm⁻¹, by Raman scattering, on a polycrystalline film (quoted by Huang and Lambrecht, Physical Review B, 2016).", "A measured frequency includes anharmonicity, which a harmonic one leaves out, and a mode that the measurement doesn't see can lie higher."], "ground_state": {"method": "r²SCAN+rVV10", "program": "dft", "energy_above_hull_meV_per_atom": 0, "magnetic_order": "none"}, "notes_on_the_results": {"notes": ["The Born charges, as means over directions and each element's atoms, are 1.33 for Cs, 3.26 for Ge and −1.53 for Cl. A line's dipole needn't follow from the mean Born charges, since their principal values run from −3.29 to −0.65 for Cl."]}, "run_times": {"this_property": ["r²SCAN+rVV10 finite-difference Γ-point phonons with their ground state (5 atoms, 108 k-points): 19 s on 16 vCPUs (AMD EPYC).", "r²SCAN DFPT permittivity and Born charges with their ground state (5 atoms, 108 k-points, 500-point k-mesh for the density and further k-points of its own for the field's response): 58 s on 4 vCPUs (AMD EPYC).", "Together these used 8.9 vCPU-minutes."]}}